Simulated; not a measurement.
{"material": "amorphous SiO₂/largely crystalline HfO₂ with an oxide layer of 75% Rb and 25% Mg", "family": "dipole layers between amorphous silica and largely crystalline hafnia", "design": {"dopant": "Rb", "codopant": "Mg", "share": 25}, "added_cations_1e14_per_cm2": {"Mg": 1.81, "Rb": 5.44}, "method": "Learned potentials made this structure. NEP89 quenched the two films, and PET-MAD relaxed them, and then, with every mass set to 25 u, melted the middle of the stack at 5000 K, held it at 3200 K for 4.5 ps, cooled it to 1400 K in 9 ps and then to 100 K, and relaxed it. r²SCAN at 500 eV (PAW, Γ point, dipole correction) then relaxed it for up to 12 steps, towards 0.12 eV/Å. Atoms tagged 0 stayed where the potentials put them, and those tagged 2 moved as one body. The undoped stacks' and crystalline oxides' values were calculated beforehand in the DFT code, with the same PAW files. A threshold shift is the vacuum step of a blank, which is the same stack with a layer of HfO₂, less this stack's.", "check_against_measurements": "This method missed its check: for six elements, differences between mean shifts were 0.32 V off, where 0.25 was allowed and predicting no change gives 0.44. That supports a large change's direction, and not its size. The other quantities are unchecked. No measured shift was compared for Rb.", "limits": "There is no silicon channel, gate metal or fixed charge, and the layer was put at the interface by hand. The potentials have no explicit long-range electrostatics. PET-MAD's energies favour large dipoles more than r²SCAN's do, so it probably exaggerates differences between layers. The slab's free faces can set its gap. The melt's height is fixed by an assumed volume for each oxide, which the added thickness mostly repeats.", "note": "This is one small glass. Its step scatters from glass to glass by 0.6 to 1.2 V, depending on the layer, so only the mean of many is a prediction. A state's shares are as the DFT code divides it among the atoms, and another division would give other shares.", "zero_of_the_shifts": "The blank only adds HfO₂ to HfO₂, which should shift nothing, yet its vacuum step lies 0.26 ± 0.05 V from that of the stack with no layer, for an unknown cause. So the zero of these shifts is unsure by about that much, and those from the blank were mostly more negative than the measured ones.", "threshold_shift_of_all_cells_V": {"mean": -1.719, "standard_error": 0.12, "cells": 122, "mean_from_the_stack_with_no_layer": -1.463}, "r2SCAN": {"vacuum_step_hafnia_less_silica_eV": -2.613, "slab_gap_eV": 2.273, "highest_filled_state_shares": {"O": 0.93, "Si": 0.03, "Hf": 0.0, "Rb": 0.04, "Mg": 0.0}, "lowest_empty_state_shares": {"O": 0.4, "Si": 0.0, "Hf": 0.6, "Rb": 0.0, "Mg": 0.0}, "threshold_shift_V": 0.788, "largest_force_left_eV_per_angstrom": 0.12, "dopants": {"Mg": {"effective_coordination_number": 3.38, "oxygen_bond_angstrom": 1.942, "share_of_its_oxygens_on_Si": 0.43, "share_of_its_oxygens_on_Hf": 0.57}, "Rb": {"effective_coordination_number": 5.95, "oxygen_bond_angstrom": 2.975, "share_of_its_oxygens_on_Si": 0.57, "share_of_its_oxygens_on_Hf": 0.54}}, "Si_O_Si_bridges": 44, "oxygens_on_one_Si": 8, "O_O_bonds": 0}, "structure_from_the_learned_potentials": {"cell_angstrom": [10.5, 10.5, 29.0], "elements": "O Si O O O O O O Si Si O O O Si O O O Si O O Si O O O Si Si O Si Si Si Si O O O O O O Si Si O Si O Si O O O O O Si Si O O O Si O O O Si O O Si O Si O O Si Si O O O O O Hf O O O Hf O O O O O O O O O Hf O Hf O O O O O O O Hf O O O O O Hf O Hf O O O Hf O Hf Hf Hf O O O Hf O Hf Hf O O O Hf Hf O Hf O Hf O O Hf O O O Hf O Hf Hf Hf O Hf O O Rb Rb O O Rb Rb Mg O Rb O Rb O Mg", "tags": "1100001100011111010100011011000110001000100101011100010010010101011010002121112222112222121221221112211112122222121211112112212221221111121221111111111111111", "positions_angstrom": [[1.133, 5.945, 10.617], [0.861, 1.049, 9.354], [7.84, 9.416, 5.677], [8.157, 5.403, 7.466], [1.144, 0.239, 5.924], [3.814, 4.537, 5.664], [6.896, 9.363, 10.515], [6.238, 1.11, 9.873], [5.002, 1.686, 6.199], [2.759, 5.348, 6.627], [5.724, 2.92, 5.453], [3.648, 0.01, 12.11], [4.351, 9.734, 9.722], [3.13, 9.667, 10.792], [10.119, 4.164, 12.122], [1.93, 6.492, 13.04], [7.448, 3.324, 8.974], [10.161, 5.385, 11.113], [1.737, 1.59, 8.046], [0.655, 7.722, 15.116], [8.158, 5.497, 5.838], [0.932, 2.723, 5.726], [3.029, 6.828, 6.045], [9.283, 5.013, 9.796], [9.741, 8.271, 11.788], [9.995, 9.21, 8.729], [9.868, 8.646, 10.224], [2.391, 6.504, 11.479], [6.322, 9.556, 6.243], [4.019, 7.942, 6.661], [8.679, 4.283, 8.516], [5.506, 5.884, 9.919], [9.457, 6.677, 11.84], [1.177, 5.092, 6.526], [6.14, 9.698, 7.861], [0.122, 8.522, 5.681], [2.95, 8.647, 14.099], [4.744, 5.787, 8.523], [5.435, 4.437, 5.908], [9.903, 0.354, 8.779], [4.796, 0.609, 13.154], [5.652, 0.36, 5.582], [0.051, 3.935, 6.303], [3.544, 5.316, 11.396], [9.838, 3.474, 7.698], [4.984, 3.405, 10.019], [8.956, 8.503, 7.717], [1.839, 10.438, 10.166], [1.568, 7.95, 13.83], [6.029, 2.511, 9.12], [4.578, 7.365, 8.097], [5.369, 8.294, 5.829], [9.338, 4.465, 5.35], [7.457, 10.134, 11.885], [8.583, 6.984, 5.438], [2.973, 9.179, 6.57], [0.459, 2.145, 10.416], [1.333, 9.26, 6.527], [5.412, 1.902, 7.744], [2.901, 8.018, 11.045], [9.041, 8.372, 6.095], [8.447, 8.957, 12.517], [1.845, 1.586, 6.426], [6.161, 10.202, 12.917], [5.596, 4.886, 7.47], [5.031, 4.742, 10.977], [5.904, 10.069, 9.431], [3.397, 1.702, 6.016], [0.558, 8.682, 12.644], [3.217, 5.222, 8.209], [0.969, 8.95, 8.084], [6.674, 5.241, 5.209], [6.386, 7.569, 23.365], [5.085, 9.127, 19.588], [10.342, 5.83, 23.738], [1.002, 6.602, 19.08], [6.163, 3.562, 13.892], [8.838, 2.355, 20.185], [2.284, 9.326, 23.785], [5.089, 9.318, 23.734], [2.602, 4.071, 21.961], [10.383, 4.082, 21.775], [0.715, 1.042, 18.736], [5.132, 2.159, 12.817], [2.284, 5.821, 23.779], [7.858, 0.572, 21.974], [6.384, 0.57, 23.361], [7.53, 9.323, 23.791], [0.473, 4.803, 19.737], [10.389, 0.573, 21.778], [9.228, 1.472, 17.169], [10.334, 2.334, 23.729], [2.608, 0.571, 21.97], [10.273, 3.596, 15.914], [5.139, 7.563, 21.776], [7.861, 7.576, 21.98], [0.741, 2.625, 17.417], [4.341, 0.682, 14.718], [4.551, 0.922, 17.79], [5.132, 4.068, 21.768], [2.278, 2.326, 23.78], [1.831, 3.722, 18.79], [4.259, 2.111, 16.182], [9.59, 9.336, 19.939], [8.37, 2.991, 16.122], [10.391, 7.587, 21.785], [9.051, 5.628, 20.222], [7.855, 4.077, 21.968], [3.722, 5.82, 22.252], [7.525, 2.323, 23.78], [8.973, 5.826, 22.264], [1.134, 4.075, 23.358], [4.55, 3.902, 19.592], [5.138, 0.565, 21.773], [2.312, 9.381, 20.01], [5.087, 5.814, 23.73], [5.161, 7.122, 19.426], [4.415, 3.998, 15.083], [0.764, 8.263, 20.048], [7.862, 4.126, 19.404], [5.083, 2.321, 23.727], [9.79, 3.946, 18.472], [5.029, 6.702, 17.474], [1.14, 7.576, 23.368], [1.135, 0.575, 23.363], [3.754, 5.845, 20.111], [3.724, 9.322, 22.257], [7.53, 5.819, 23.789], [8.968, 2.326, 22.255], [4.396, 3.818, 17.654], [10.34, 9.334, 23.749], [3.719, 2.322, 22.25], [2.251, 2.126, 16.273], [6.62, 5.366, 14.882], [6.279, 5.445, 19.603], [5.696, 4.983, 16.556], [6.296, 2.653, 15.945], [6.38, 4.07, 23.356], [9.194, 0.714, 19.122], [8.977, 9.326, 22.269], [2.609, 7.574, 21.973], [5.552, 0.629, 19.435], [3.722, 2.115, 20.175], [7.51, 4.422, 17.399], [9.309, 5.814, 14.417], [9.975, 10.327, 14.742], [8.079, 2.974, 14.155], [6.24, 2.77, 19.558], [3.293, 9.173, 16.646], [2.104, 5.573, 16.176], [9.42, 2.454, 11.519], [7.326, 0.214, 18.834], [2.22, 2.939, 12.572], [6.008, 4.704, 12.215], [5.358, 7.454, 13.243], [8.31, 0.957, 11.813], [2.212, 0.819, 19.899]]}, "structure_after_r2SCAN": {"cell_angstrom": [10.5, 10.5, 29.0], "elements": "O Si O O O O O O Si Si O O O Si O O O Si O O Si O O O Si Si O Si Si Si Si O O O O O O Si Si O Si O Si O O O O O Si Si O O O Si O O O Si O O Si O Si O O Si Si O O O O O Hf O O O Hf O O O O O O O O O Hf O Hf O O O O O O O Hf O O O O O Hf O Hf O O O Hf O Hf Hf Hf O O O Hf O Hf Hf O O O Hf Hf O Hf O Hf O O Hf O O O Hf O Hf Hf Hf O Hf O O Rb Rb O O Rb Rb Mg O Rb O Rb O Mg", "tags": "1100001100011111010100011011000110001000100101011100010010010101011010002121112222112222121221221112211112122222121211112112212221221111121221111111111111111", "positions_angstrom": [[1.11, 5.796, 10.555], [0.869, 1.025, 9.34], [7.84, 9.416, 5.677], [8.157, 5.403, 7.466], [1.144, 0.239, 5.924], [3.814, 4.537, 5.664], [6.897, 9.304, 10.474], [6.247, 1.077, 9.865], [5.002, 1.686, 6.199], [2.759, 5.348, 6.627], [5.724, 2.92, 5.453], [3.573, -0.199, 12.106], [4.347, 9.679, 9.714], [3.088, 9.553, 10.731], [10.073, 4.067, 12.134], [1.825, 6.352, 12.96], [7.448, 3.324, 8.974], [10.15, 5.288, 11.12], [1.737, 1.59, 8.046], [0.539, 7.507, 15.06], [8.158, 5.497, 5.838], [0.932, 2.723, 5.726], [3.029, 6.828, 6.045], [9.245, 4.974, 9.822], [9.733, 8.187, 11.766], [9.995, 9.21, 8.729], [9.872, 8.612, 10.219], [2.344, 6.398, 11.418], [6.322, 9.556, 6.243], [4.019, 7.942, 6.661], [8.679, 4.283, 8.516], [5.492, 5.84, 9.935], [9.479, 6.594, 11.847], [1.177, 5.092, 6.526], [6.14, 9.698, 7.861], [0.122, 8.522, 5.681], [2.901, 8.394, 14.117], [4.744, 5.787, 8.523], [5.435, 4.437, 5.908], [9.903, 0.354, 8.779], [4.725, 0.398, 13.113], [5.652, 0.36, 5.582], [0.051, 3.935, 6.303], [3.523, 5.242, 11.38], [9.838, 3.474, 7.698], [4.972, 3.349, 10.004], [8.956, 8.503, 7.717], [1.832, 10.392, 10.133], [1.49, 7.777, 13.803], [6.042, 2.482, 9.111], [4.578, 7.365, 8.097], [5.369, 8.294, 5.829], [9.338, 4.465, 5.35], [7.434, 10.023, 11.867], [8.583, 6.984, 5.438], [2.973, 9.179, 6.57], [0.458, 2.096, 10.424], [1.333, 9.26, 6.527], [5.412, 1.902, 7.744], [2.83, 7.908, 10.96], [9.041, 8.372, 6.095], [8.415, 8.835, 12.485], [1.845, 1.586, 6.426], [6.124, 10.046, 12.884], [5.596, 4.886, 7.47], [5.007, 4.675, 10.961], [5.895, 10.039, 9.423], [3.397, 1.702, 6.016], [0.537, 8.609, 12.64], [3.217, 5.222, 8.209], [0.969, 8.95, 8.084], [6.674, 5.241, 5.209], [5.932, 7.026, 23.33], [4.761, 8.636, 19.563], [9.888, 5.288, 23.703], [0.532, 6.091, 19.009], [5.993, 3.356, 13.885], [8.397, 1.783, 20.154], [1.83, 8.784, 23.75], [4.635, 8.775, 23.699], [2.149, 3.528, 21.926], [9.929, 3.539, 21.74], [0.396, 0.551, 18.68], [5.023, 1.951, 12.78], [1.831, 5.278, 23.744], [7.405, 0.029, 21.939], [5.931, 0.027, 23.326], [7.077, 8.78, 23.756], [0.088, 4.29, 19.728], [9.936, 0.03, 21.743], [8.943, 1.071, 17.081], [9.881, 1.791, 23.694], [2.155, 0.029, 21.935], [10.062, 3.3, 15.993], [4.686, 7.02, 21.741], [7.407, 7.033, 21.945], [0.499, 2.175, 17.391], [4.244, 0.395, 14.663], [4.283, 0.488, 17.726], [4.678, 3.525, 21.733], [1.825, 1.783, 23.745], [1.526, 3.289, 18.785], [4.042, 1.738, 16.142], [9.216, 8.841, 19.85], [8.145, 2.686, 16.134], [9.937, 7.045, 21.75], [8.643, 5.108, 20.206], [7.401, 3.535, 21.933], [3.269, 5.278, 22.216], [7.072, 1.78, 23.745], [8.519, 5.283, 22.229], [0.681, 3.532, 23.323], [4.08, 3.384, 19.546], [4.684, 0.022, 21.738], [1.93, 8.802, 20.005], [4.634, 5.271, 23.695], [4.737, 6.62, 19.425], [4.194, 3.661, 15.059], [0.339, 7.723, 20.012], [7.442, 3.614, 19.416], [4.63, 1.778, 23.692], [9.438, 3.35, 18.537], [4.599, 6.277, 17.478], [0.687, 7.033, 23.333], [0.682, 0.032, 23.328], [3.309, 5.32, 20.089], [3.27, 8.779, 22.222], [7.077, 5.276, 23.754], [8.515, 1.784, 22.22], [4.101, 3.382, 17.617], [9.887, 8.791, 23.714], [3.265, 1.779, 22.215], [2.018, 1.69, 16.262], [6.375, 5.121, 14.967], [5.863, 4.962, 19.589], [5.409, 4.614, 16.576], [6.075, 2.352, 15.918], [5.927, 3.528, 23.321], [8.86, 0.233, 19.008], [8.523, 8.784, 22.234], [2.156, 7.031, 21.938], [5.231, 0.137, 19.373], [3.284, 1.585, 20.138], [7.22, 4.038, 17.447], [9.108, 5.578, 14.388], [9.738, 10.098, 14.676], [7.903, 2.8, 14.174], [5.816, 2.271, 19.557], [2.951, 8.787, 16.681], [1.836, 5.199, 16.047], [9.386, 2.354, 11.488], [6.99, -0.256, 18.723], [2.24, 2.808, 12.435], [5.933, 4.561, 12.237], [5.303, 7.31, 13.278], [8.296, 0.846, 11.848], [1.85, 0.232, 19.854]]}, "run_times": ["melt and quench of 2 cells with the learned potential PET-MAD, 64 runs (157 atoms): 2,213 to 6,063 s each on 4 vCPUs (AMD EPYC, Intel Xeon).", "r²SCAN relaxation, 122 runs (157 atoms): 121 to 1,077 s each on 16 vCPUs (AMD EPYC, Intel Xeon).", "HSE06 single point, 4 runs (157 atoms): 434 to 821 s each on 16 vCPUs (AMD EPYC, Intel Xeon)."]}